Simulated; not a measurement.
{"formula": "ThCr2Ge2", "space_group": "I4/mmm", "property": "surface energy and work function", "of": {"face": "(1 0 1)", "termination": "half a plane of Th, with Cr at 0.98 Å beneath it as cut"}, "method": {"name": "r²SCAN on a slab", "program": "dft", "known_error": "In our r²SCAN tests on four faces of Fe and Ni, work functions were 0.25 to 1.0 eV too low, and Fe's mean surface energy matched measurement; other magnets' are untested."}, "notes": ["The slab was started in the crystal's magnetic order, and no other was tried at the face.", "The surface stress is rough: in our test on one face of a metal, it went from 0.8 to 1.9 N/m with the mesh and the thickness.", "The moments are sizes, for each element's outermost atoms, however deep those lie. Each is within a sphere whose radius is about 0.4 of its atom's shortest bond, so a change in that bond at the face changes the value by that alone.", "The cut leaves half of one plane on each side, and a face that ends in a whole plane can have very different values.", "The cut breaks 16.5 Th–Cr (3.41 Å), 16.5 Th–Ge (3.22 Å), 8.2 Cr–Cr (2.97 Å) and 8.2 Cr–Ge (2.54 Å) bonds per nm², for the two new faces together.", "The slab is bare and stoichiometric. A learned potential (PET-OMat) chose its cut and starting positions, from which r²SCAN relaxed it, with its middle held. A reconstruction may have been missed, and no other thickness was tried.", "The values leave out spin–orbit coupling.", "The remaining notes are on the crystal's structure and ground state.", "r²SCAN can give a metal moments that are too large, or that the real one lacks, and can choose the wrong order.", "r²SCAN's large moments on Cr made several metals' volumes over 5% too large in our tests."], "values": {"surface_energy_J_per_m2": 1.81, "work_function_eV": 3.21, "tensile_surface_stress_averaged_over_directions_N_per_m": 0.1, "outer_atoms_move_out_from_slab_middle_A": {"Th": -0.34}, "moment_within_spheres_of_topmost_atoms_μB": {"Cr": 3.34}, "their_moment_within_spheres_in_the_crystal_μB": {"Cr": 3.17}}, "structure": {"cell": {"a": 4.197, "c": 10.775}, "sites": [["Th", "2a", 0, 0, 0], ["Cr", "4d", 0, 0.5, 0.25], ["Ge", "4e", 0, 0, 0.3835]], "relaxed_in": "r²SCAN", "starting_structure": "a calculated one from the Materials Project", "slab": {"atoms": 30, "thickness_A": 11.7, "surface_cell": {"a": 4.2, "b": 11.56, "gamma": 90.0}}}, "ground_state": {"method": "r²SCAN", "program": "dft", "energy_above_hull_meV_per_atom": 0, "magnetic_order": "antiferromagnetic"}, "notes_on_the_results": {"notes": ["Another cut of this face gives 1.7 J/m²."]}, "run_times": {"this_property": ["The learned potential PET-OMat, first guess at the structure, which DFT may not use (5 atoms): 8 s on 4 vCPUs (Intel Xeon).", "The learned potential PET-OMat, screening and relaxations of candidate slabs, 3 runs (at most 96 atoms): from 24 s (1 face) to 2.7 min (13 faces) on 16 vCPUs, summing to 3.8 min.", "r²SCAN relaxation in a fixed cell, 5 runs (spin-polarised, cell with vacuum): from 15 s (10 atoms, 81 k-points, 4 steps) to 4.2 min (20 atoms, 45 k-points, 7 steps) on 16 vCPUs, summing to 11 min.", "r²SCAN single point, 10 runs (spin-polarised): from 16 s (5 atoms, 13×13×13 k-mesh) to 6.2 min (30 atoms, 65 k-points, cell with vacuum) on 16 vCPUs, summing to 19 min.", "Together these used 9.0 vCPU-hours.", "These runs were for 5 cuts of its faces together."]}}